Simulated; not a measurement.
{"formula": "TiPd5Ge", "space_group": "P4/mmm", "property": "relaxed structure and formation energy", "method": {"name": "r²SCAN", "program": "dft", "known_error": "On alloys and other crystals with few anions or none in our tests, it missed measured formation enthalpies by 0.05 eV per atom and volumes by 1.5% on average. Its competing phases and elements may have used any of our builds. Put on one zero, their energies agreed within 0.13 meV per atom in nine of ten, but about one magnetic run in fifty ended in another state."}, "notes": ["A learned potential took the relaxation's first steps, and DFT finished it. No distortion of lower symmetry was looked for, except any that an order of spins or orbitals brings, so the crystal may be unstable against one.", "The hull is built from a list of measured and predicted phases of these elements, in the same method. Most of those were relaxed by a learned potential and then loosely by DFT, which in a few left the potential's cell as it was.", "In our tests the cohesive energies of 22 transition metals missed by 0.4 eV per atom on average, and a compound carries its elements' errors in proportion.", "The states at the Fermi level are averaged over about 0.1 eV.", "A label such as Pd1 counts that element's sites, in the structure's order.", "The formation energy is relative to ω-Ti (lower in r²SCAN than its usual form), fcc Pd (ferromagnetic in r²SCAN, unlike the real metal; the moments lower that metal by about 10 meV per Pd atom) and diamond Ge.", "Our list of phases has no other structure of this formula, so none was compared."], "structure": {"cell": {"a": 3.955, "c": 6.892}, "sites": [["Ti", "1a", 0, 0, 0], ["Pd", "1c", 0.5, 0.5, 0], ["Pd", "4i", 0, 0.5, 0.2764], ["Ge", "1d", 0.5, 0.5, 0.5]], "relaxed_in": "r²SCAN", "before_relaxation": {"source": "a calculated one, made by putting other elements into a structure from the Materials Project or the Crystallography Open Database and relaxing it with the learned potential PET-OMat", "space_group": "P4/mmm", "cell": {"a": 3.975, "c": 6.993}, "sites": [["Ti", "1a", 0, 0, 0], ["Pd", "1c", 0.5, 0.5, 0], ["Pd", "4i", 0, 0.5, 0.2761], ["Ge", "1d", 0.5, 0.5, 0.5]]}}, "values": {"formation_energy_eV_per_atom": -0.607, "energy_above_hull_meV_per_atom": 0, "cohesive_energy_eV_per_atom": 4.76, "band_gap_eV": 0.0, "states_at_fermi_level_per_eV_per_atom": 0.3, "unenhanced_sommerfeld_coefficient_mJ_per_K2_per_mol_of_atoms": 0.71, "density_g_per_cm3": 10.05, "volume_Å3_per_atom": 15.4, "magnetic_order": "none", "dimensions_of_bonding": 3, "is_polar": false, "nearest_neighbours_Å": {"Pd–Ge": 2.51, "Pd–Pd": 2.75, "Ti–Pd": 2.75}, "neighbours": {"Ti": "12 Pd (8 at 2.75 and 4 at 2.80 Å) [cuboctahedron]", "Pd1": "8 Pd at 2.75 Å and 4 Ti at 2.80 Å [cuboctahedron]", "Pd2": "2 Ge at 2.51 Å, 2 Ti at 2.75 Å and 7 Pd (2 at 2.75, 4 at 2.80 and 1 at 3.08 Å)", "Ge": "8 Pd at 2.51 Å [cube]"}, "shortest_distances_of_other_pairs_Å": {"Ti–Ti": 3.96, "Ge–Ge": 3.96}, "lowest_mixture_of_other_formulas": [{"formula": "TiPd3", "space_group": "P6_3/mmc", "share_of_atoms": 0.571, "formation_energy_eV_per_atom": -0.658, "structure_is_from": "the Materials Project"}, {"formula": "Pd2Ge", "space_group": "P-62m", "share_of_atoms": 0.429, "formation_energy_eV_per_atom": -0.522, "structure_is_from": "the Materials Project"}], "energy_above_that_mixture_meV_per_atom": -7}, "notes_on_the_results": {"notes": ["No lower state came from starting with parallel or opposed spins."]}, "run_times": {"relaxation_and_ground_state": ["The learned potential PET-MAD, first guess at the structure, which DFT may not use (7 atoms): 13 s on 4 vCPUs (AMD EPYC).", "r²SCAN single point, 13 runs: from 5 s (7 atoms, 96 k-points, spin-polarised) to 43 s (14 atoms, 192 k-points, spin-polarised, light settings) on 4 vCPUs, summing to 2.8 min.", "r²SCAN relaxation (7 atoms, 384 k-points, 6 steps): 10 s on 4 vCPUs (AMD EPYC 9R45).", "r²SCAN single point with band energies (7 atoms, 392 k-points, bands at 205 k-points): 9 s on 4 vCPUs (AMD EPYC 9R45).", "Together these used 13 vCPU-minutes."]}}